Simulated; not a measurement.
{"formula": "SrNiRu2O8", "space_group": "C2/m", "property": "orbital make-up of the electronic states", "method": {"name": "r²SCAN+U (U = 2.4 eV on Ni), with Löwdin's projections of the states", "program": "our DFT code", "known_error": "In our tests on eleven compounds of Cr to Ni, VASP's U, which acts on other orbitals than our DFT code's, gave the d states 1 to 9 points more of the valence edge, in one made the lowest empty state another band's, and moved the d states' centre up by up to 0.4 eV and the anion's p down by up to 0.6 in the five where those were compared, while another choice of orbitals often changes a share by 10 to 60% of itself."}, "notes": ["Our DFT code projects the states on free atoms' orbitals, made orthogonal by Löwdin's method, and our own script averages over energy, so counts and shares are approximate.", "A shell's centre is the mean energy of the middle 80% of its filled states, over all its element's atoms, and its marks are the means around their 10% and 90% points. Its count includes its share of the bonds, so a formally empty shell has one too.", "What a shell has below the lowest energy that is counted, as in the 2s bands of N, O and F, is left out, so its count can be short.", "Energies are from the valence-band top, and states are counted down to −12 eV. A shell may have gaps between its marks, so its centre is a mean and needn't be a level. Weight in a distant band can pull a mark far out, and the centre too.", "The U lowers the filled states of the shell that it acts on and raises the empty ones, so these figures depend on its size.", "The shares of the highest filled and the lowest empty state are means over any states that are degenerate with them. Those within 0.3 eV can differ, since a flatter band nearby can outweigh that state.", "The rest of the states lies in shells that aren't named, such as most elements' outer s, or in no orbital, as between the atoms. Most metals' empty p shells aren't projected on, so their neighbours' counts and shares take in part of that weight.", "The empty d shell of Sr is projected on for the shares, and not for the counts.", "The d shell of Sr is wide enough to take in part of the neighbours' states, so its weight in the filled states can be too high.", "The remaining notes are on the crystal's structure and ground state.", "r²SCAN+U can choose the wrong magnetic order, or give one to a crystal that really has none."], "caution": "The crystal's structure or ground state is in some doubt; see the notes after the results.", "values": {"filled_shells": {"Ni 3d": {"electrons_per_atom": 8.2, "centre_eV": -3.64, "lower_mark_eV": -6.4, "upper_mark_eV": -2.1}, "Ru 4d": {"electrons_per_atom": 5.4, "centre_eV": -5.81, "lower_mark_eV": -7.3, "upper_mark_eV": -1.0}, "O 2p": {"electrons_per_atom": 4.8, "centre_eV": -4.2, "lower_mark_eV": -6.9, "upper_mark_eV": -1.8}}, "shares_within_0.3_eV_of_the_valence_band_top_percent": {"O 2p": 57, "Ru 4d": 37, "Ni 3d": 3, "Sr 4d": 1, "the rest": 3}, "shares_within_0.3_eV_of_the_conduction_band_bottom_percent": {"Ru 4d": 50, "O 2p": 44, "Sr 4d": 1, "Ni 3d": 1, "the rest": 4}, "shares_of_the_highest_filled_state_percent": {"O 2p": 59, "Ru 4d": 37, "Sr 4d": 2, "the rest": 2}, "shares_of_the_lowest_empty_state_percent": {"Ru 4d": 53, "O 2p": 41, "Sr 4d": 2, "the rest": 4}}, "structure": {"cell": {"a": 8.348, "b": 5.755, "c": 7.321, "beta": 94.07}, "sites": [["Sr", "2a", 0, 0, 0], ["Ni", "2c", 0, 0, 0.5], ["Ru", "4i", 0.3792, 0, 0.7126], ["O", "4i", 0.2374, 0, 0.5249], ["O", "4i", 0.2962, 0, 0.9275], ["O", "8j", 0.0051, 0.2391, 0.2926]], "relaxed_in": "r²SCAN+U (U = 2.4 eV on Ni)", "starting_structure": "a calculated one from the Alexandria database"}, "ground_state": {"method": "r²SCAN+U", "program": "our DFT code", "energy_above_hull_meV_per_atom": 102, "magnetic_order": "antiferromagnetic"}, "notes_on_the_results": {"notes": ["The remaining notes are on the crystal's structure and ground state.", "The crystal has moments on Ru, which has no U, and in our tests on such compounds the gap in r²SCAN+U was typically a third of HSE06's.", "The ground state leaves out spin–orbit coupling, which is strong on Ru, and can change or remove the moments, and with them the order and any gap."]}, "run_times": {"this_property": ["Our DFT code, r²SCAN+U single point with density of states, 2 runs (24 atoms, 108 k-points, 576-point k-mesh for the density of states, spin-polarised): 2.1 to 2.3 min each on 16 vCPUs (AMD EPYC).", "Of these, the runs added for the analysis of the shells (methods run: r²SCAN+U) used 34 vCPU-minutes.", "Of these, the runs added for the analysis of the band edges (methods run: r²SCAN+U) used 37 vCPU-minutes.", "A calculation may also rest on runs that weren't added for it."]}}